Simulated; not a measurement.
{"formula": "YAl3O6", "space_group": "C2/c", "property": "phonon spectrum", "method": {"name": "harmonic phonons by finite displacements in r²SCAN", "program": "The DFT code for the forces and phonopy 4.13 for the interpolation, with our own scripts for the force constants and sums", "known_error": "In our tests of r²SCAN on insulators without moments, the highest optical frequency at Γ, without any longitudinal shift, was typically 1.3% from the measured one (91 crystals) and the entropy at 298 K 1.2% (62), with nine in ten within about 6 and 4%, but one soft polar mode was 30% too low."}, "notes": ["The force constants are from frozen waves at 6 distinct wavevectors, on a superlattice that is at least 10 Å across.", "The LO–TO splitting is from Born charges and ε∞ found by perturbation theory with r²SCAN.", "The optical frequencies at Γ are without the shift of the longitudinal modes.", "The sums over the modes are given whether or not the crystal survives to each temperature, and leave out anharmonicity and thermal expansion.", "An instability between the calculated wavevectors could be missed, as could a weak one to a uniform strain.", "The Debye temperature is that of a Debye spectrum with the same mean frequency, and can lie far from the usual one, which rests on the sound waves.", "The dispersion's lines are in the reciprocal axes of the conventional cell, and run from Γ up to the wave that doubles the primitive cell. A point with * is interpolated, which is least sure for the lowest branches, and can make a real mode imaginary. At ζ = 0 the longitudinal modes have their shift for that direction.", "Wavevectors q are in the reciprocal axes of the conventional cell.", "The remaining notes are on the crystal's structure and ground state.", "The gap in r²SCAN is typically 20 to 30% too narrow, by our tests."], "caution": "The crystal's structure or ground state is in some doubt; see the notes after the results.", "values": {"has_imaginary_modes": false, "highest_frequency_cm-1": 942, "optical_frequencies_at_gamma_cm-1": [127, 142, 151, 161, 195, 206, 207, 214, 248, 249, 250, 273, 273, 287, 292, 313, 317, 334, 340, 341, 351, 355, 356, 384, 386, 388, 392, 415, 425, 432, 435, 454, 458, 482, 504, 517, 525, 526, 534, 540, 552, 609, 611, 643, 656, 716, 729, 738, 794, 810, 820, 836, 839, 845, 850, 884, 892], "highest_longitudinal_frequency_at_gamma_cm-1": 930, "frequencies_at_zone_boundary_cm-1": {"q = (1, 0, 0)": [92, 121, 137, 143, 155, 163, 169, 181, 204, 213, 218, 230, 231, 272, 285, 293, 302, 310, 322, 322, 330, 335, 335, 340, 347, 355, 371, 382, 384, 409, 419, 423, 432, 441, 461, 480, 481, 482, 503, 506, 509, 520, 521, 602, 625, 646, 652, 661, 745, 764, 768, 792, 797, 809, 818, 831, 835, 881, 906, 942], "q = (1/2, 1/2, 0)": [96, 100, 112, 127, 155, 168, 170, 193, 194, 206, 208, 230, 252, 265, 268, 280, 290, 295, 303, 310, 328, 332, 347, 355, 362, 381, 385, 387, 396, 401, 419, 422, 429, 454, 458, 471, 473, 489, 507, 507, 518, 552, 559, 575, 598, 633, 647, 664, 724, 745, 786, 794, 815, 816, 819, 833, 848, 886, 898, 923], "q = (0, 0, 1/2)": [120, 120, 140, 140, 160, 160, 176, 176, 212, 212, 240, 240, 274, 274, 285, 285, 296, 296, 313, 313, 328, 328, 336, 336, 362, 362, 381, 381, 388, 388, 409, 409, 444, 444, 452, 452, 475, 475, 511, 511, 553, 553, 594, 594, 628, 628, 631, 631, 733, 733, 773, 773, 821, 821, 834, 834, 871, 871, 906, 906], "q = (1/2, 1/2, 1/2)": [128, 129, 147, 155, 166, 177, 181, 196, 205, 210, 218, 230, 275, 276, 284, 286, 302, 302, 313, 318, 327, 343, 345, 348, 357, 366, 369, 374, 381, 389, 410, 411, 439, 442, 450, 460, 463, 478, 513, 516, 540, 552, 557, 575, 613, 632, 647, 650, 734, 739, 771, 784, 798, 817, 847, 853, 876, 879, 885, 904], "q = (1, 0, 1/2)": [145, 145, 151, 151, 175, 175, 205, 205, 208, 208, 242, 242, 260, 260, 271, 271, 288, 288, 313, 313, 319, 319, 353, 353, 371, 371, 380, 380, 402, 402, 424, 424, 437, 437, 445, 445, 485, 485, 500, 500, 526, 526, 563, 563, 599, 599, 670, 670, 738, 738, 770, 770, 814, 814, 862, 862, 879, 879, 885, 885]}, "dispersion_cm-1": {"(ζ, 0, 0)": {"ζ = 0": [0, 0, 0, 127, 151, 161, 164, 195, 206, 208, 214, 248, 249, 250, 273, 279, 287, 292, 313, 331, 334, 340, 341, 355, 356, 372, 384, 386, 388, 392, 425, 427, 432, 435, 458, 458, 482, 504, 517, 526, 534, 540, 552, 567, 610, 611, 643, 656, 716, 729, 794, 802, 820, 830, 839, 845, 850, 884, 892, 911], "ζ = 1/2*": [65, 80, 125, 137, 156, 157, 175, 187, 192, 202, 218, 232, 239, 263, 282, 285, 292, 293, 313, 320, 330, 338, 344, 352, 357, 367, 374, 386, 396, 405, 412, 424, 430, 446, 463, 465, 483, 500, 503, 511, 525, 526, 533, 580, 616, 625, 654, 665, 725, 747, 783, 804, 808, 815, 830, 839, 839, 883, 899, 929], "ζ = 1": [92, 121, 137, 143, 155, 163, 169, 181, 204, 213, 218, 230, 231, 272, 285, 293, 302, 310, 322, 322, 330, 335, 335, 340, 347, 355, 371, 382, 384, 409, 419, 423, 432, 441, 461, 480, 481, 482, 503, 506, 509, 520, 521, 602, 625, 646, 652, 661, 745, 764, 768, 792, 797, 809, 818, 831, 835, 881, 906, 942]}, "(0, ζ, 0)": {"ζ = 0": [0, 0, 0, 127, 142, 151, 161, 195, 206, 207, 241, 248, 249, 250, 273, 286, 287, 292, 313, 317, 334, 340, 341, 351, 356, 365, 384, 386, 388, 392, 415, 426, 432, 435, 454, 482, 504, 514, 525, 526, 533, 540, 552, 583, 609, 635, 643, 656, 729, 738, 745, 794, 810, 820, 836, 839, 850, 872, 892, 930], "ζ = 1/2*": [82, 99, 132, 138, 143, 157, 159, 180, 197, 199, 229, 232, 248, 263, 272, 287, 289, 297, 307, 310, 334, 342, 345, 347, 363, 371, 380, 384, 403, 404, 413, 419, 434, 439, 463, 473, 473, 487, 514, 518, 525, 533, 548, 585, 620, 644, 651, 653, 738, 744, 752, 804, 809, 810, 822, 834, 841, 889, 897, 930], "ζ = 1": [92, 121, 137, 143, 155, 163, 169, 181, 204, 213, 218, 230, 231, 272, 285, 293, 302, 310, 322, 322, 330, 335, 335, 340, 347, 355, 371, 382, 384, 409, 419, 423, 432, 441, 461, 480, 481, 482, 503, 506, 509, 520, 521, 602, 625, 646, 652, 661, 745, 764, 768, 792, 797, 809, 818, 831, 835, 881, 906, 942]}, "(0, 0, ζ)": {"ζ = 0": [0, 0, 0, 127, 144, 151, 161, 195, 206, 214, 219, 248, 250, 267, 273, 273, 287, 292, 313, 319, 334, 340, 341, 351, 355, 356, 384, 388, 392, 398, 425, 432, 435, 450, 458, 482, 504, 516, 517, 526, 534, 540, 552, 575, 611, 625, 643, 656, 716, 729, 747, 794, 820, 821, 839, 845, 850, 884, 892, 924], "ζ = 1/4*": [71, 81, 126, 127, 154, 162, 170, 198, 212, 218, 227, 230, 252, 264, 268, 276, 293, 300, 308, 310, 329, 335, 341, 356, 357, 360, 372, 395, 400, 402, 411, 422, 434, 448, 455, 472, 478, 492, 502, 522, 546, 559, 569, 580, 624, 629, 635, 648, 721, 743, 745, 793, 814, 826, 834, 840, 857, 884, 892, 918], "ζ = 1/2": [120, 120, 140, 140, 160, 160, 176, 176, 212, 212, 240, 240, 274, 274, 285, 285, 296, 296, 313, 313, 328, 328, 336, 336, 362, 362, 381, 381, 388, 388, 409, 409, 444, 444, 452, 452, 475, 475, 511, 511, 553, 553, 594, 594, 628, 628, 631, 631, 733, 733, 773, 773, 821, 821, 834, 834, 871, 871, 906, 906]}}, "density_of_states": {"bin_width_cm-1": 50, "percent_of_modes": [0, 1, 5, 7, 7, 8, 10, 10, 8, 7, 6, 3, 4, 2, 3, 4, 6, 5, 2]}, "mean_frequency_cm-1": 454, "mean_frequency_by_element_cm-1": {"Y": 189, "Al": 461, "O": 495}, "debye_temperature_of_the_mean_frequency_K": 871, "widest_gap_cm-1": 37, "branch_groups": [{"branches": 48, "range_cm-1": [0, 679], "kinetic_energy_percent": {"O": 57, "Al": 31, "Y": 12}}, {"branches": 12, "range_cm-1": [716, 942], "kinetic_energy_percent": {"O": 74, "Al": 26}}], "zero_point_energy_meV_per_atom": 84.4, "vibrational_free_energy_meV_per_atom": {"50 K": 84, "100 K": 84, "200 K": 78, "298 K": 67, "600 K": 0, "1000 K": -142}, "vibrational_entropy_J_per_K_mol_atoms": {"50 K": 0.4, "100 K": 2.3, "200 K": 8.1, "298 K": 14.0, "600 K": 27.9, "1000 K": 39.7}, "isochoric_heat_capacity_J_per_K_mol_atoms": {"50 K": 1.2, "100 K": 5.0, "200 K": 12.3, "298 K": 16.9, "600 K": 22.2, "1000 K": 23.9}, "isochoric_specific_heat_at_298_K_J_per_g_K": 0.635, "mean_on_site_force_constant_N_per_m": {"Y": 232, "Al": 411, "O": 278}, "rms_displacement_along_one_axis_at_298_K_Å": {"Y": 0.062, "Al": 0.06, "O": 0.071}, "rms_displacement_along_one_axis_at_0_K_Å": {"Y": 0.034, "Al": 0.042, "O": 0.052}, "rms_displacement_by_axis_at_298_K_Å": {"Y": {"a": 0.066, "b": 0.058, "c": 0.06}, "Al": {"a": 0.059, "b": 0.061, "c": 0.061}, "O": {"a": 0.071, "b": 0.072, "c": 0.07}}}, "structure": {"cell": {"a": 9.83, "b": 8.524, "c": 5.253, "beta": 104.29}, "sites": [["Y", "4e", 0, 0.1819, 0.25], ["Al", "4e", 0, 0.5869, 0.25], ["Al", "8f", 0.2141, 0.1011, 0.7844], ["O", "8f", 0.1015, 0.4113, 0.1199], ["O", "8f", 0.1255, 0.2711, 0.6566], ["O", "8f", 0.1399, -0.0329, 0.5326]], "relaxed_in": "r²SCAN", "starting_structure": "a calculated one from the Alexandria database"}, "ground_state": {"method": "r²SCAN", "program": "dft", "energy_above_hull_meV_per_atom": 42, "magnetic_order": "none"}, "notes_on_the_results": {"notes": ["The zone's boundary is listed only where a wave doubles the cell. The softest mode there has 47% of its kinetic energy on Y, 27% on O and 26% on Al, and moves the atoms mostly along c. Y moves furthest.", "The remaining notes are on the crystal's structure and ground state.", "The crystal's relaxation moved far from the starting structure."]}, "run_times": {"this_property": ["r²SCAN single point, 33 runs (20 atoms, 64 k-points): 18 to 27 s each on 4 vCPUs (AMD EPYC), summing to 12 min.", "r²SCAN single point, 108 runs (40 atoms, 32 k-points): 15 to 34 s each on 16 vCPUs, summing to 39 min.", "r²SCAN DFPT permittivity and Born charges with their ground state (20 atoms, 48 k-points, further k-points of its own for the field's response): 12 s on 16 vCPUs (AMD EPYC).", "phonopy, phonon spectrum and thermal properties from given force constants (20 atoms): 8 s on 4 vCPUs (AMD EPYC).", "phonopy, phonon density of states from given force constants (20 atoms): 4 s on 4 vCPUs (AMD EPYC).", "phonopy, phonon dispersion from given force constants (20 atoms): 2 s on 4 vCPUs (AMD EPYC).", "Together these used 11 vCPU-hours."]}}